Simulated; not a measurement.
{"step": "Mo(C6H6)* + O* → Mo(cyclo[CCHCHCHCHCH])* + OH*", "abbreviations": {"C6H6": "benzene, C6H6"}, "face": "Mo(111)", "about": "Part of a network of reactions for the thermal atomic layer deposition of Mo on itself. The slab was cut from the crystal at rev-vdW-DF2's lattice (a = 3.149 Å), and is 9.7 Å thick, with its lowest 50% of atoms held. In rev-vdW-DF2 its surface energy is 8% above that of the lowest face that was tried, (110). In rev-vdW-DF2's tests of this slab with Cl, CO and an adatom, a finer k-mesh than the energies' moved an energy of adsorption by up to 0.03 eV (1.5%), a wider cell (where the site was the same) by 0.010 eV (0.6%), and more held layers by 0.06 eV (3.7%), where the percentages are of those energies' mean size.", "method": "Plane-wave PAW DFT in our DFT code. rev-vdW-DF2 made the structures and vibrations, from starts that learned potentials proposed, and r²SCAN+rVV10, optB88-vdW and RPBE are single points on those structures. optB88-vdW is close kin to rev-vdW-DF2, so their agreement shows little, and RPBE has no dispersion, so it binds large fragments too weakly. A star marks what is adsorbed. Each fragment is alone in its cell on a clean face, where a film that grows is crowded and rough. Energies are electronic, with no zero-point energy unless they say so. The slab is Mo84, with its lowest 42 atoms held, in a cell of 1.20 nm² by 27.5 Å, with a dipole correction. Its k-mesh is 2×2 shifted for structures and 3×3 shifted for energies, which are extrapolated from a Gaussian smearing of 0.2 eV. Each energy had a search for lower electronic states. rev-vdW-DF2's also tested for a magnet, and the other methods have spin only where it found one. Wavenumbers are with the slab held still, so by the reduced mass the stretch of a bond to one of its atoms is too low, by up to about half where that atom is much the lighter. Reactants and products are each at their lowest found, and apart, from runs that aren't among those timed here. Atoms count as bonded within 1.22 times the sum of their covalent radii plus 0.1 Å, and hollows of different stacking aren't told apart.", "search": "The learned potential PET-MAD began 18 scans and 40 guesses with the bonds half made, and refined the lowest, which it also tried at 24 other places. Another learned potential climbed from 32 copies of the lowest tops. DFT tried 3 of the lowest paths, and a lower one may exist. Moves between sites and conformers are taken to be faster than the step. One calculator jumped between all these structures, which is the likely cause of any warning on its trajectory's energy.", "known_errors": ["Against 15 barriers of small molecules on Ru, Rh, Ir and NiAl, derived from measurements (three are those of functionals that match molecular beams, one of them RPBE), the mean absolute error was 0.41 eV (46% of the mean size) in rev-vdW-DF2, 0.50 (55%) in r²SCAN+rVV10, 0.35 (39%) in optB88-vdW and 0.16 (18%) in RPBE. On average rev-vdW-DF2 put the 7 from the gas 0.56 eV (77%) too low, the 5 splittings on the surface 0.29 eV (31%) too low and the 3 recombinations 0.28 eV (22%) too high. In rev-vdW-DF2, 29 differences between them of over 0.2 eV (0.87 on average) were 58% off, and 86% had the right sign. So rev-vdW-DF2 missed our pass mark (0.2 eV and 25%, with differences under 50% off and 85% right in sign). RPBE met it. Trends between faces are barely tested. No measured case had a halogen, a precursor or a large ligand, or was on Mo or a silicide.", "In all 26 whole reactions that were checked against tabulated enthalpies (of metal halides, carbonyls and RuO₄), all four methods put the way from the gaseous precursor to the film too far uphill, by a mean 1.6 to 1.9 eV a molecule (47% to 57% of the mean size). Their spread doesn't show this error, and how it's shared among the steps is unknown.", "A random 162 steps were searched again on PET-MAD alone, about three times as hard and from another seed. In rev-vdW-DF2 its top was over 0.1 eV lower (about 14% of a typical barrier) in 24, and that much higher in 11. Only 10 of the lower ones were converged saddles that lead to the products, and those were at most 0.5 eV lower.", "As a test of the program alone, VASP made r²SCAN+rVV10 single points on the same structures for 1099 steps of smaller fragments without spin. Its barriers differed from our DFT code's by a mean 0.004 eV (0.6% of their mean size), and by at most 0.03."], "outcome": "The top is a saddle that was converged on DFT's forces, with a negative curvature along its mode. DFT relaxations from its two sides gave the structures before and after it. Those could stop at 0.05 eV/Å, so either may be a shelf and no true minimum.", "top_above_the_reactants_eV": {"rev-vdW-DF2": 1.3, "r²SCAN+rVV10": 1.3, "optB88-vdW": 1.42, "RPBE": 1.6, "range": "0.30 eV, 21% of their mean size (0.12 eV without RPBE)"}, "reaction_energy_eV": {"rev-vdW-DF2": 0.46, "r²SCAN+rVV10": 0.38, "optB88-vdW": 0.55, "RPBE": 0.65, "range": "0.27 eV, 53% of their mean size (0.17 eV without RPBE)", "signs": "agree"}, "rates": {"about": "By transition-state theory, at kT/h over the highest in free energy of the top and the two sides, with no tunnelling, diffusion or count of equivalent paths. Where two fragments meet, a constant is per site, and is to be multiplied by both coverages. The adsorbate's atoms vibrate harmonically on a rigid slab, with imaginary modes and those under 50 cm⁻¹ raised to that, which understates the entropy of what is loosely bound.", "°C": [200, 300, 400], "forward": {"rev-vdW-DF2_zero_point_change_to_the_top_eV": -0.26, "rev-vdW-DF2_prefactor_over_the_top_at_300_°C_per_s": "8.5e+11", "log10_rate_constant_per_s": {"rev-vdW-DF2": [0.8, 2.8, 4.2], "r²SCAN+rVV10": [0.8, 2.8, 4.2], "optB88-vdW": [-0.5, 1.7, 3.3], "RPBE": [-2.4, 0.2, 2.0], "range": [3.2, 2.6, 2.2], "range_without_RPBE": [1.3, 1.1, 0.9]}}, "backward": {"rev-vdW-DF2_zero_point_change_to_the_top_eV": -0.16, "rev-vdW-DF2_prefactor_over_the_top_at_300_°C_per_s": "4.2e+12", "log10_rate_constant_per_s": {"rev-vdW-DF2": [5.4, 6.7, 7.6], "r²SCAN+rVV10": [4.5, 6.0, 7.0], "optB88-vdW": [5.0, 6.3, 7.3], "RPBE": [4.2, 5.7, 6.8], "range": [1.2, 1.0, 0.8], "range_without_RPBE": [0.9, 0.7, 0.6]}}}, "in_rev-vdW-DF2": {"apart": {"Mo(C6H6)*": "Mo to 7 Mo", "O*": "O to 4 Mo", "Mo(cyclo[CCHCHCHCHCH])*": "Mo to 7 Mo; C to 2 Mo (×3); C to 1 Mo (×2)", "OH*": "O to 2 Mo"}, "along_the_path": {"before": {"eV_against_the_top_on_the_structures_mesh": -0.82, "parting_C2–H3_Å": 1.1, "forming_H3–O14_Å": 2.19, "bonded": "Mo to 7 Mo; C to 1 Mo (×4); C to 2 Mo; O to 2 Mo"}, "top": {"eV_against_the_top_on_the_structures_mesh": 0.0, "parting_C2–H3_Å": 1.45, "forming_H3–O14_Å": 1.24, "bonded": "Mo to 7 Mo; C to 2 Mo (×2); C to 1 Mo (×3); H to 1 Mo; O to 2 Mo"}, "after": {"eV_against_the_top_on_the_structures_mesh": -0.91, "parting_C2–H3_Å": 3.35, "forming_H3–O14_Å": 0.97, "bonded": "Mo to 7 Mo; C to 2 Mo (×3); C to 1 Mo (×2); O to 2 Mo"}}, "at_the_top": {"bonds_to_the_slab_Å": {"Mo1–Mo(s)": [2.53, 2.64, 2.67, 2.73, 2.99, 3.03, 3.08], "C2–Mo(s)": [2.39, 2.62], "C4–Mo(s)": [2.23], "C6–Mo(s)": [2.48], "C10–Mo(s)": [2.61], "C12–Mo(s)": [2.35, 2.38], "H13–Mo(s)": [2.14], "O14–Mo(s)": [2.02, 2.1]}, "own_bonds_Å": {"C2–C4": 1.44, "Mo1–C6": 2.52, "C4–C6": 1.47, "Mo1–C8": 2.2, "C6–C8": 1.44, "Mo1–C10": 2.49, "C8–C10": 1.44, "C2–C12": 1.44, "C10–C12": 1.48, "H3–O14": 1.24}, "bader_charge_e": -1.74, "bader_charges_e": {"Mo1": 0.24, "C2": -0.4, "C4": -0.19, "C6": -0.2, "C8": -0.19, "C10": -0.2, "C12": -0.28, "O14": -1.11}, "work_function_eV": {"clean": 4.27, "with_it": 3.98}, "d_band_centre_of_the_bonded_atoms_when_clean_eV": -0.16, "largest_move_of_a_slab_atom_Å": 0.18, "wavenumbers_cm-1": "1383i 124 129 153 170 187 192 222 248 278 293 357 401 480 510 541 582 587 648 677 725 782 825 869 915 954 956 1083 1090 1131 1200 1267 1287 1332 1342 1368 1394 2659 2963 3030 3052 3071", "structure_Å": "Mo1 0.00 0.00 0.91; C2 0.16 -3.68 1.51; H3 -0.24 -5.07 1.39; C4 -1.04 -3.03 2.00; H5 -1.89 -3.66 2.31; C6 -0.95 -1.67 2.54; H7 -1.81 -1.31 3.12; C8 0.32 -1.06 2.81; H9 0.43 -0.31 3.60; C10 1.48 -1.58 2.14; H11 2.47 -1.28 2.53; C12 1.39 -2.94 1.57; H13 2.36 -3.50 1.68; O14 -0.78 -6.16 1.21; Mo(s) 0.02 0.06 -1.61; Mo(s) -2.51 0.56 -0.68; Mo(s) 0.87 -2.39 -0.65; Mo(s) 1.74 2.00 -0.67; Mo(s) -0.78 2.43 0.11; Mo(s) 2.57 -0.37 0.10; Mo(s) -1.65 -1.92 0.17; Mo(s) 1.72 -4.76 0.07; Mo(s) 0.04 -6.76 -0.63; Mo(s) -2.46 -6.24 0.08"}}, "run_times": ["a search for a fragment's poses with the learned potential PET-MAD (97 atoms): 901 s on 16 vCPUs (Intel Xeon).", "a search for a step's saddles with the learned potential PET-MAD (98 atoms): 2,182 s on 16 vCPUs (AMD EPYC).", "rev-vdW-DF2 search for a saddle and its ends in our DFT code, with the learned potential PET-MAD choosing the steps, 2 runs (98 atoms): 1,347 to 2,302 s each on 16 vCPUs (AMD EPYC, Intel Xeon).", "rev-vdW-DF2 relaxation of a slab in our DFT code (84 atoms): 71 s on 16 vCPUs (Intel Xeon).", "rev-vdW-DF2 single point on a slab in our DFT code, with a search for lower electronic states, 3 runs (84 to 98 atoms): 73 to 771 s each on 16 vCPUs (AMD EPYC, Intel Xeon).", "r²SCAN+rVV10 single point on a slab in our DFT code, with a search for lower electronic states, 2 runs (84 to 98 atoms): 220 to 292 s each on 16 vCPUs (AMD EPYC).", "optB88-vdW single point on a slab in our DFT code, with a search for lower electronic states, 2 runs (84 to 98 atoms): 70 to 91 s each on 16 vCPUs (AMD EPYC).", "RPBE single point on a slab in our DFT code, with a search for lower electronic states, 2 runs (84 to 98 atoms): 80 to 108 s each on 16 vCPUs (AMD EPYC).", "searches for saddles and their ends with a learned potential, and not DFT (98 atoms): 26 s on one shared H100.", "rev-vdW-DF2 force constants of an adsorbate by finite differences in our DFT code, 3 runs (98 atoms): 588 to 1,467 s each on 16 vCPUs (AMD EPYC, Intel Xeon)."]}